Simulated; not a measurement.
{"formula": "Y2IrPtIn4", "space_group": "Amm2", "property": "relaxed structure and formation energy", "method": {"name": "r²SCAN", "program": "dft", "known_error": "On alloys and other crystals with few anions or none in our tests, it missed measured formation enthalpies by 0.05 eV per atom and volumes by 1.5% on average. Its competing phases and elements may have used any of our builds. Put on one zero, their energies agreed within 0.13 meV per atom in nine of ten, but about one magnetic run in fifty ended in another state."}, "notes": ["A learned potential took the relaxation's first steps, and DFT finished it. No distortion of lower symmetry was looked for, except any that an order of spins or orbitals brings, so the crystal may be unstable against one.", "The values with spin–orbit coupling rest on a further run, with no atom moved. All the others leave it out.", "The hull is built from a list of measured and predicted phases of these elements, in the same method. Most of those were relaxed by a learned potential and then loosely by DFT, which in a few left the potential's cell as it was.", "In our tests the cohesive energies of 22 transition metals missed by 0.4 eV per atom on average, and a compound carries its elements' errors in proportion.", "The states at the Fermi level are averaged over about 0.1 eV.", "A label such as Y1 counts that element's sites, in the structure's order.", "The formation energy is relative to hcp Y (ferromagnetic in r²SCAN, unlike the real metal; the moments lower that metal by about 40 meV per Y atom), fcc Ir, fcc Pt and tetragonal In.", "Our list of phases has no other structure of this formula, so none was compared."], "values": {"formation_energy_eV_per_atom": -0.78, "energy_above_hull_meV_per_atom": 7, "cohesive_energy_eV_per_atom": 4.61, "band_gap_eV": 0.0, "states_at_fermi_level_per_eV_per_atom": 0.51, "unenhanced_sommerfeld_coefficient_mJ_per_K2_per_mol_of_atoms": 1.19, "density_g_per_cm3": 9.69, "volume_Å3_per_atom": 21.93, "magnetic_order": "none", "formation_energy_with_spin_orbit_eV_per_atom": -0.777, "band_gap_with_spin_orbit_eV": 0.0, "states_at_fermi_level_with_spin_orbit_per_eV_per_atom": 0.49, "dimensions_of_bonding": 3, "is_polar": true, "nearest_neighbours_Å": {"Ir–In": 2.74, "Pt–In": 2.76, "Y–Pt": 2.99, "Y–Ir": 3.0}, "neighbours": {"Y1": "3 Ir (1 at 3.00 and 2 at 3.10 Å) and 10 In (4 at 3.25, 2 at 3.35 and 4 at 3.47 Å)", "Y2": "3 Pt (1 at 2.99 and 2 at 3.11 Å) and 10 In (4 at 3.27, 2 at 3.37 and 4 at 3.47 Å)", "Ir": "6 In (2 at 2.74 and 4 at 2.78 Å) and 3 Y (1 at 3.00 and 2 at 3.10 Å)", "Pt": "6 In (2 at 2.76 and 4 at 2.80 Å) and 3 Y (1 at 2.99 and 2 at 3.11 Å)", "In1": "1 Pt at 2.76 Å, 2 Ir at 2.78 Å, 4 In (1 at 3.02, 1 at 3.05 and 2 at 3.26 Å) and 5 Y (2 at 3.27, 1 at 3.35 and 2 at 3.47 Å)", "In2": "1 Ir at 2.74 Å, 2 Pt at 2.80 Å, 4 In (1 at 3.02, 1 at 3.10 and 2 at 3.26 Å) and 5 Y (2 at 3.25, 1 at 3.37 and 2 at 3.47 Å)"}, "lowest_mixture_of_other_formulas": [{"formula": "YPtIn", "space_group": "P-62m", "share_of_atoms": 0.375, "formation_energy_eV_per_atom": -1.126, "structure_is_from": "the Materials Project"}, {"formula": "YIrIn2", "space_group": "Cmcm", "share_of_atoms": 0.333, "formation_energy_eV_per_atom": -0.673, "structure_is_by_analogy": true}, {"formula": "YIrIn5", "space_group": "P4/mmm", "share_of_atoms": 0.292, "formation_energy_eV_per_atom": -0.482, "structure_is_by_analogy": true}], "energy_above_that_mixture_meV_per_atom": 7}, "structure": {"cell": {"a": 7.7, "b": 4.382, "c": 10.4}, "sites": [["Y", "2a", 0, 0, 0], ["Y", "2b", 0.5, 0, 0.1445], ["Ir", "2a", 0, 0, 0.2887], ["Pt", "2b", 0.5, 0, 0.8568], ["In", "4c", 0.1983, 0, 0.7131], ["In", "4c", 0.2988, 0, 0.4324]], "relaxed_in": "r²SCAN", "before_relaxation": {"source": "a calculated one from the Open Quantum Materials Database", "space_group": "Amm2", "cell": {"a": 7.569, "b": 4.463, "c": 10.459}, "sites": [["Y", "2a", 0, 0, 0], ["Y", "2b", 0.5, 0, 0.1494], ["Ir", "2a", 0, 0, 0.2852], ["Pt", "2b", 0.5, 0, 0.8639], ["In", "4c", 0.1995, 0, 0.7129], ["In", "4c", 0.2979, 0, 0.4356]]}}, "notes_on_the_results": {"notes": ["No lower state came from starting with parallel or opposed spins."]}, "run_times": {"relaxation_and_ground_state": ["The learned potential PET-MAD, first guess at the structure, which DFT may not use (8 atoms): 15 s on 4 vCPUs (AMD EPYC).", "r²SCAN single point, 8 runs (8 atoms): from 14 s (240 k-points, light settings) to 38 s (540 k-points) on 4 vCPUs (AMD EPYC), summing to 3.6 min.", "r²SCAN single point, 4 runs (16 atoms, spin-polarised, light settings): from 16 s to 27 s (both of those: 128 k-points) on 16 vCPUs (AMD EPYC), summing to 92 s.", "r²SCAN relaxation, 2 runs (8 atoms): 17 s (240 k-points, 6 steps) and 17 s (540 k-points, 4 steps) on 16 vCPUs (AMD EPYC).", "r²SCAN single point with band energies (8 atoms, 240 k-points, bands at 244 k-points): 19 s on 16 vCPUs (AMD EPYC).", "r²SCAN single point with density of states (8 atoms, 108 k-points, 864-point k-mesh for the density of states): 38 s on 4 vCPUs (AMD EPYC).", "r²SCAN+SOC single point with density of states (8 atoms, 108 k-points, 864-point k-mesh for the density of states): 41 s on 16 vCPUs (AMD EPYC).", "Together these used 67 vCPU-minutes."]}}